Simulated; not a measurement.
{"formula": "CuAg4Au4", "space_group": "I4/mmm", "property": "plasma frequency and Fermi velocity", "method": {"name": "r²SCAN", "program": "The DFT code and BoltzTraP2 26.3.1", "known_error": "In our tests on 28 metals, its plasma frequencies missed the measured ones by 13% in the median and were mostly too high, most of all in the magnets Fe and FeSn, at 1.7 and 2.6 times the measured."}, "notes": ["BoltzTraP2 interpolated the bands from 5832 irreducible k-points. The sums over the Fermi surface are at 300 K, without spin–orbit coupling. The plasma frequency is Drude's, unscreened. All electrons are taken to have one mean free path λ, which isn't calculated. Correlations that make electrons heavier are left out."], "values": {"plasma_frequency_eV": 7.57, "rms_fermi_velocity_1e5_m_per_s": 11.9, "resistivity_times_mean_free_path_1e-16_ohm_m2": 10.6, "lowest_plasma_frequency_eV": 7.35, "highest_plasma_frequency_eV": 7.68, "resistivity_times_mean_free_path_along_best_axis_1e-16_ohm_m2": 10.4, "resistivity_times_mean_free_path_along_worst_axis_1e-16_ohm_m2": 11.1}, "structure": {"cell": {"a": 8.65, "c": 4.039}, "sites": [["Cu", "2a", 0, 0, 0], ["Ag", "8i", 0.3309, 0, 0], ["Au", "8h", 0.3372, 0.3372, 0]], "relaxed_in": "r²SCAN", "starting_structure": "a calculated one from the Alexandria database"}, "ground_state": {"method": "r²SCAN", "program": "dft", "energy_above_hull_meV_per_atom": 30, "magnetic_order": "none"}, "notes_on_the_results": {"notes": ["The plasma frequency is 7.68 eV in the ab plane and 7.35 along c, with a root mean square of 7.57. On their own k-mesh, these sums have 0.26 states per eV and atom at the Fermi level.", "The resistivity times λ is 10.4 × 10⁻¹⁶ Ω m² in the ab plane and 11.1 along c, with a harmonic mean of 10.6."]}, "run_times": {"this_property": ["r²SCAN single point with band energies (9 atoms, 320 k-points, bands at 78 k-points): 15 s on 4 vCPUs (AMD EPYC).", "r²SCAN single point with band energies, 18 runs (9 atoms, 320 k-points): from 9 s (bands at 150 k-points) to 37 s (bands at 320 k-points) on 16 vCPUs, summing to 5.3 min.", "BoltzTraP2, band interpolation and Boltzmann transport, 5 runs (9 atoms, 5 bands): from 11 s (150 irreducible k-points) to 54 s (2,112 irreducible k-points) on 4 vCPUs (AMD EPYC), summing to 1.9 min.", "BoltzTraP2, band interpolation and Boltzmann transport (9 atoms, 5 bands, 5,832 irreducible k-points): 3.0 min on 32 vCPUs (AMD EPYC).", "Together these used 3.1 vCPU-hours."]}}